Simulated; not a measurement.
{"formula": "ScZr2Ti2", "space_group": "P4/mbm", "property": "orbital make-up of the electronic states", "method": {"name": "r²SCAN, with Löwdin's projections of the states", "program": "our DFT code", "known_error": "In our tests on 61 crystals, our DFT code and VASP agreed within 0.05 eV on a centre and 1 point on a share nine times in ten, but another choice of orbitals often changes a share by 10 to 60% of itself, and typically moves a centre by 0.1 eV, or by 0.3 for an early metal's d and 0.7 for a metal's p."}, "notes": ["Our DFT code projects the states on free atoms' orbitals, made orthogonal by Löwdin's method, and our own script averages over energy, so counts and shares are approximate.", "A shell's centre is the mean energy of the middle 80% of its filled states, over all its element's atoms, and its marks are the means around their 10% and 90% points. Its count includes its share of the bonds, so a formally empty shell has one too.", "Energies are from the Fermi level, and states are counted down to −17 eV. A shell may have gaps between its marks, so its centre is a mean and needn't be a level. Weight in a distant band can pull a mark far out, and the centre too.", "Densities of states are of both spins, and are converged to about 5%, except beside narrow peaks and in dips. Those at the Fermi level are averaged over about 0.1 eV, so beside a steep edge they take in its tail.", "The rest of the states lies in shells that aren't named, such as most elements' outer s, or in no orbital, as between the atoms. Most metals' empty p shells aren't projected on, so their neighbours' counts and shares take in part of that weight.", "The d shell of Sc is wide enough to take in part of the neighbours' states, so its weight in the filled states and at the Fermi level can be too high."], "structure": {"cell": {"a": 7.857, "c": 3.454}, "sites": [["Sc", "2a", 0, 0, 0], ["Zr", "4h", 0.1669, 0.6669, 0.5], ["Ti", "4g", 0.3744, 0.8744, 0]], "relaxed_in": "r²SCAN", "starting_structure": "a calculated one from the Alexandria database"}, "values": {"filled_shells": {"Sc 3d": {"electrons_per_atom": 1.7, "centre_eV": -1.19, "lower_mark_eV": -2.4, "upper_mark_eV": -0.2}, "Zr 4d": {"electrons_per_atom": 3.3, "centre_eV": -1.3, "lower_mark_eV": -2.5, "upper_mark_eV": -0.3}, "Ti 3d": {"electrons_per_atom": 2.9, "centre_eV": -1.17, "lower_mark_eV": -2.3, "upper_mark_eV": -0.3}}, "states_at_the_fermi_level_per_eV_per_atom": 1.2, "mean_states_per_eV_per_atom_in_ranges_from_the_fermi_level": {"−1.5 to 0 eV": 1.34, "−0.3 to 0 eV": 1.21, "0 to 0.3 eV": 1.23, "0 to 1.5 eV": 1.48}, "shares_at_the_fermi_level_percent": {"Zr 4d": 37, "Ti 3d": 36, "Sc 3d": 14, "the rest": 14}, "states_at_the_fermi_level_per_eV_per_atom_of_its_element": {"Sc 3d": 0.83, "Zr 4d": 1.1, "Ti 3d": 1.07}}, "ground_state": {"method": "r²SCAN", "program": "our DFT code", "energy_above_hull_meV_per_atom": 92, "magnetic_order": "none"}, "notes_on_the_results": {"notes": ["Within 1.5 eV of the Fermi level the density of states, per eV and atom and averaged over about 0.1 eV, is highest (2.11) at +1.40 eV. Within 1.5 eV of the Fermi level it is lowest (0.59) at +0.50 eV."]}, "run_times": {"this_property": ["Our DFT code, r²SCAN single point with density of states (10 atoms, 250 k-points, 1,539-point k-mesh for the density of states): 15 s on 16 vCPUs (AMD EPYC)."]}}